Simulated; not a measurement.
{"formula": "Ca2MnRh4As3", "space_group": "P-4m2", "property": "Bader charges", "method": {"name": "r²SCAN, with Bader's analysis of the density", "program": "our DFT code", "known_error": "In our tests on over 100 crystals, our DFT code's and VASP's mean charges of an element differed by 0.01 e in the median, and by about 0.3 e at most, in perchlorates, where our DFT code's match a calculation with all the electrons."}, "notes": ["Sites are numbered by element in the order of the structure's list, and are given only where an element's atoms differ by 0.05 e or more.", "A Bader charge is not an oxidation state: in a salt it's usually smaller, and in an alloy it also counts how the atoms share the space.", "Our own script averages the atoms' charges, and gives any maximum of the density on a bond between two like atoms of a non-metal or metalloid to those atoms.", "Electrons between the atoms, as in an electride, count as an atom's unless the density has a maximum there.", "The remaining notes are on the crystal's structure and ground state.", "r²SCAN can give a metal moments that are too large, or that the real one lacks, and can choose the wrong order."], "structure": {"cell": {"a": 4.133, "c": 10.304}, "sites": [["Ca", "2g", 0, 0.5, 0.2504], ["Mn", "1a", 0, 0, 0], ["Rh", "1c", 0.5, 0.5, 0.5], ["Rh", "1d", 0, 0, 0.5], ["Rh", "2g", 0, 0.5, 0.8669], ["As", "1b", 0.5, 0.5, 0], ["As", "2g", 0, 0.5, 0.6353]], "relaxed_in": "r²SCAN", "starting_structure": "a calculated one from the Alexandria database"}, "values": {"mean_charges_e": {"Ca": 1.42, "Mn": 0.72, "Rh": -0.63, "As": -0.35}, "charges_of_unlike_sites_e": {"Rh1": -0.35, "Rh2": -0.36, "Rh3": -0.9, "As1": -0.42, "As2": -0.32}, "mean_basin_volumes_Å3": {"Ca": 13.1, "Mn": 12.7, "Rh": 20.0, "As": 19.0}}, "ground_state": {"method": "r²SCAN", "program": "our DFT code", "energy_above_hull_meV_per_atom": 24, "magnetic_order": "antiferromagnetic"}, "run_times": {"this_property": ["Our DFT code, r²SCAN single point with Bader charges (20 atoms, 243 k-points, spin-polarised): 65 s on 16 vCPUs (AMD EPYC)."]}}